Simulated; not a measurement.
{"formula": "MgZnO2", "space_group": "R-3m", "property": "lattice thermal conductivity", "of": {"temperature_K": 300}, "method": {"name": "the phonons' Boltzmann equation with three-phonon, four-phonon and isotope scattering, and wave-like tunnelling between branches, on forces from r²SCAN", "program": "The DFT code, phono3py 4.13 and FourPhonon 1.3, with our own scripts for the force constants", "known_error": "In our test of r²SCAN near 300 K on 44 crystals that are bonded in three dimensions, it lay typically 13% above single crystals' measured values and 50% above polycrystals', and one in ten was off by a factor of 2."}, "notes": ["Mg and Zn are ordered here on sites with like surroundings, over which a real sample may mix them at random. The conductivity is the ordered model's. Scattering by disorder is left out, so the disordered alloy's may be several times lower, above all where it mixes unlike masses.", "The conductivity is a mean over directions, for the perfect lattice as it is at 0 K, whether or not that survives to this temperature.", "The force constants were fitted to the forces in 108 randomly displaced supercells, with Born charges found by perturbation theory with r²SCAN.", "The strongest bonds set the cubic forces' share, which says little of a loosely held atom.", "The carriers' medians are weighted by the heat that each mode carries, and that of the free path needn't be the product of the other two. These medians follow whichever modes still carry the heat, so more scattering can raise them.", "Branches are counted from the lowest at each wavevector.", "The phonons' mesh has 3,249 wavevectors, and a listed mode's share of the heat is that of all its equivalent wavevectors together. The modes nearest Γ also stand for the longer waves that the mesh misses, so their shares, and those of the lowest frequencies, depend on the mesh.", "Tunnelling between branches is in the conductivity, and is left out of the shares of the heat and of the medians.", "The grains' walls are taken to scatter every phonon. The values by axis within one grain have the bulk crystal's tunnelling.", "Wavevectors q are in the reciprocal axes of the conventional cell.", "The remaining notes are on the crystal's structure and ground state.", "The gap in r²SCAN is typically 20 to 30% too narrow, by our tests."], "values": {"conductivity_W_per_m_K": 11, "conductivity_by_axis_W_per_m_K": {"a": 12, "b": 12, "c": 9.7}, "isotopically_pure_conductivity_W_per_m_K": 12, "conductivity_in_100_nm_grains_W_per_m_K": 8.1, "conductivity_by_axis_within_one_100_nm_grain_W_per_m_K": {"a": 9.3, "b": 9.3, "c": 5.7}, "frequency_below_which_heat_is_carried_in_100_nm_grains_cm-1": {"50%": 170, "90%": 389}, "percent_of_heat_by_the_lowest_three_branches_in_100_nm_grains": 55, "lattice_thermal_diffusivity_mm2_per_s": 3.3, "isochoric_heat_capacity_MJ_per_m3_K": 3.47, "heat_carriers": {"median_free_path_nm": 15, "median_speed_km_per_s": 4.1, "median_lifetime_ps": 4.3, "percent_of_heat_capacity_that_carries_half_the_heat": 1.5}, "frequency_below_which_heat_is_carried_cm-1": {"50%": 113, "90%": 370}, "percent_of_heat_by_frequency_cm-1": {"0 to 50": 12, "50 to 100": 34, "100 to 150": 15, "150 to 200": 6, "200 to 250": 6, "250 to 300": 8, "300 to 350": 6, "350 to 400": 7, "400 to 450": 4, "over 450": 2}, "percent_of_heat_by_branch": {"1": 11, "2": 29, "3": 28, "4": 8, "5": 7, "6": 3, "7 to 12": 14}, "modes_that_carry_the_most_heat": [{"branch": 3, "at": "q = (1/19, 0, 0)", "equivalent_wavevectors": 6, "frequency_cm-1": 52, "speed_km_per_s": 7.6, "lifetime_ps": 30, "percent_of_heat": 5.5}, {"branch": 3, "at": "q = (0, 0, 1/3)", "equivalent_wavevectors": 2, "frequency_cm-1": 61, "speed_km_per_s": 7.9, "lifetime_ps": 62, "percent_of_heat": 5.2}, {"branch": 2, "at": "q = (0, 1/19, 1/3)", "equivalent_wavevectors": 6, "frequency_cm-1": 48, "speed_km_per_s": 4.6, "lifetime_ps": 57, "percent_of_heat": 3.7}, {"branch": 2, "at": "q = (1/19, 0, 1/3)", "equivalent_wavevectors": 6, "frequency_cm-1": 47, "speed_km_per_s": 4.4, "lifetime_ps": 50, "percent_of_heat": 2.9}, {"branch": 2, "at": "q = (1/19, 0, 0)", "equivalent_wavevectors": 6, "frequency_cm-1": 30, "speed_km_per_s": 4.5, "lifetime_ps": 38, "percent_of_heat": 2.5}, {"branch": 2, "at": "q = (1/19, 1/19, 0)", "equivalent_wavevectors": 6, "frequency_cm-1": 55, "speed_km_per_s": 4.5, "lifetime_ps": 50, "percent_of_heat": 2.5}, {"branch": 3, "at": "q = (0, 1/19, 1/3)", "equivalent_wavevectors": 6, "frequency_cm-1": 77, "speed_km_per_s": 7.2, "lifetime_ps": 13, "percent_of_heat": 2.0}, {"branch": 2, "at": "q = (1/19, 1/19, 1/3)", "equivalent_wavevectors": 12, "frequency_cm-1": 61, "speed_km_per_s": 4.2, "lifetime_ps": 17, "percent_of_heat": 1.4}], "heat_capacity_weighted_anharmonic_linewidth_percent_of_frequency": 2.8, "cubic_forces_at_classical_thermal_displacements_percent_of_harmonic": 16, "four_phonon_percent_of_heat_carrying_phonons_scattering": 11, "tunnelling_percent_of_conductivity": 4}, "structure": {"cell": {"a": 3.001, "c": 14.626}, "sites": [["Mg", "3a", 0, 0, 0], ["Zn", "3b", 0, 0, 0.5], ["O", "6c", 0, 0, 0.2523]], "relaxed_in": "r²SCAN", "starting_structure": "a calculated one from the Alexandria database"}, "ground_state": {"method": "r²SCAN", "program": "dft", "energy_above_hull_meV_per_atom": 50, "magnetic_order": "none"}, "notes_on_the_results": {"notes": ["The conductivity would be 13% higher without four-phonon scattering, and 2% lower in the relaxation-time approximation.", "Our own correction for the longest sound waves, which phono3py's mesh samples poorly, gives 11% of the conductivity.", "Tunnelling isn't calculated again for the mean values without four-phonon scattering, with one isotope of each element and in grains, but is held at 0.45 W/(m K).", "By the fitted force constants, the lowest optical mode at Γ is 167 cm⁻¹, moving the atoms mostly perpendicular to c, with 46% of its kinetic energy on Zn, 31% on Mg and 23% on O; and the lowest mode of the waves that double the cell, at q = (0, 0, 3/2), is 103 cm⁻¹, moving the atoms mostly perpendicular to c, with 97% of its kinetic energy on Zn.", "A separate calculation of its harmonic spectrum, by frozen waves, found no imaginary mode at its own wavevectors."]}, "run_times": {"this_property": ["Drawing of randomly displaced supercells: 1 s on 4 vCPUs (Intel Xeon).", "r²SCAN single point, 112 runs: from 5 s (16 atoms, 18 k-points) to 20 s (32 atoms, 24 k-points) on 4 vCPUs (AMD EPYC), summing to 18 min.", "r²SCAN DFPT permittivity and Born charges with their ground state (4 atoms, 256 k-points, further k-points of its own for the field's response): 11 s on 4 vCPUs (AMD EPYC).", "phono3py and FourPhonon, phonon Boltzmann transport with three-phonon scattering and randomly sampled four-phonon processes, after a fit of force constants to given forces (4 atoms, 3,249 three-phonon q-points): 2.1 min on 16 vCPUs (AMD EPYC).", "Together these used 1.8 vCPU-hours."]}}